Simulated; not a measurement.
{"formula": "C3H6NNaO4", "space_group": "P2_1/c", "property": "effective masses", "method": {"name": "r²SCAN+rVV10 without spin–orbit coupling or phonons, as the bare bands' conductivity masses, averaged over each edge's carriers at 300 K", "program": "The DFT code and BoltzTraP2 26.3.1"}, "notes": ["The layers lie in the bc plane.", "A carrier's mass is the harmonic mean over directions.", "The distance to the next band is the least at one k-point, among the states within 0.1 eV of the edge.", "Values are capped at 50 mₑ. A heavier mass is only rough, and the interpolation's noise can make it far too light.", "Coordinates of k are in the reciprocal axes of the conventional cell.", "The remaining notes are on the crystal's structure and ground state.", "The gap in r²SCAN+rVV10 is typically 20 to 30% too narrow, by our tests."], "caution": "Some of these results are doubtful; see the notes after them.", "values": {"electron_mass_mₑ": 8.1, "electron_masses_by_direction_mₑ": {"along b": 5.0, "at 28° from the normal to the ab plane": 10, "at 28° from a": 15}, "electron_mass_within_layers_mₑ": 6.9, "electron_density_of_states_mass_mₑ": 8.3, "effective_density_of_conduction_states_at_300_K_per_cm3": 6e+20, "conduction_bottom_at": "near k = (0.29, 0, 0.25)", "distance_to_the_next_conduction_band_eV": 0.0, "hole_mass_mₑ": 6.1, "hole_masses_by_direction_mₑ": {"along c": 2.5, "along b": 11, "normal to the bc plane": "over 50"}, "hole_mass_within_layers_mₑ": 4.1, "hole_density_of_states_mass_mₑ": 6.5, "effective_density_of_valence_states_at_300_K_per_cm3": 4.1e+20, "valence_top_at": "zone-boundary point k = (0.5, 0, 0)", "distance_to_the_next_valence_band_eV": 0.0}, "structure": {"cell": {"a": 13.457, "b": 6.081, "c": 6.346, "beta": 102.04}, "sites": [["Na", "4e", 0.1235, 0.1104, 0.111], ["C", "4e", 0.2123, 0.6225, 0.033], ["C", "4e", 0.3048, 0.7355, 0.5451], ["C", "4e", 0.4065, 0.6612, 0.0649], ["O", "4e", 0.0312, 0.0914, 0.7542], ["O", "4e", 0.1312, 0.713, 0.0601], ["O", "4e", 0.2201, 0.0789, 0.4927], ["O", "4e", 0.3635, 0.1106, 0.0369], ["N", "4e", 0.2832, 0.5299, 0.5325], ["H", "4e", 0.0285, 0.6364, 0.8544], ["H", "4e", 0.0641, -0.0258, 0.6862], ["H", "4e", 0.3272, 0.2532, 0.0209], ["H", "4e", 0.4075, 0.5564, 0.9255], ["H", "4e", 0.4226, 0.5553, 0.2072], ["H", "4e", 0.4663, 0.7163, 0.5773]], "relaxed_in": "r²SCAN+rVV10", "starting_structure": "a measured one from the Crystallography Open Database"}, "ground_state": {"method": "r²SCAN+rVV10", "program": "dft", "energy_above_hull_meV_per_atom": 218, "magnetic_order": "none"}, "notes_on_the_results": {"notes": ["The conduction band comes within 0.02 eV of its bottom at the zone-boundary point k = (0.5, 0, 0) too.", "Holes, whose edge lies at the zone-boundary point k = (0.5, 0, 0): 2.53 mₑ along c, 10.8 along b and 140 normal to the bc plane, with a harmonic mean of 6.07. Within the layers the mass runs from 2.53 mₑ along c to 10.8 along b, with a harmonic mean of 4.10. Their density-of-states mass, with all bands and valleys, is 6.48 mₑ. At the edge's own wavevector, the next band lies 0.04 eV lower. Among the states within 0.1 eV of the edge, that vertical distance falls to zero.", "The remaining notes are on the crystal's structure and ground state.", "Its volume ends 7% smaller than in the measured structure from which it began. The calculation leaves out thermal and zero-point expansion."], "on_the_method": {"known_error": "We have no test on bands as narrow as its electrons' and holes', whose masses depend strongly on the functional, and whose real carriers often hop as small polarons."}}, "run_times": {"this_property": ["r²SCAN+rVV10 single point with band energies, 6 runs (60 atoms, 24 k-points): from 13 s (bands at 1 k-point) to 1.9 min (bands at 320 k-points) on 16 vCPUs, summing to 6.7 min.", "BoltzTraP2, band interpolation and Boltzmann transport (60 atoms, 12 bands, 269 irreducible k-points): 5 s on 4 vCPUs (Intel Xeon).", "Together these used 1.8 vCPU-hours."]}}